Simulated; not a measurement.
{"formula": "Bi4Te5S", "space_group": "Cm", "property": "infrared spectrum", "method": {"name": "r²SCAN+rVV10, from the harmonic vibrations at Γ and the Born charges, with the response to a field in r²SCAN", "program": "dft", "known_error": "In our tests of r²SCAN on 200 measured infrared and Raman lines of 41 crystals, half of the frequencies were within 1.6% and nine in ten within 7%, soft ones worst, but no intensity was compared with a measurement."}, "notes": ["By symmetry, the optical modes are 18A′ + 9A″, seen in both Raman and infrared spectra.", "Only a few kinds of bond are examined in naming a mode's motion, so it may also stretch others.", "The lines are at their harmonic, transverse frequencies. Stability away from Γ wasn't calculated. Intensities are areas, averaged over directions and for a mole of the formula as it's written. A relative one has the largest as 100. Brackets give the direction of the field that is absorbed. Only the main shares of the kinetic energy are given.", "r²SCAN can greatly overstate the polar distortion of a salt of Pb or Bi, and the frequencies and the static permittivity may then be well off.", "The remaining notes are on the crystal's structure and ground state.", "Without spin–orbit coupling, the gap in r²SCAN+rVV10 of a compound of Pb, Bi or Po can be far wider than the real one, as it is in PbTe and Bi₂Te₃.", "With spin–orbit coupling a gap in r²SCAN+rVV10 is usually too narrow, so it needn't be nearer the real one than the gap without."], "caution": "Some of these results are doubtful; see the notes after them.", "structure": {"cell": {"a": 20.866, "b": 4.335, "c": 7.49, "beta": 97.09}, "sites": [["Bi", "2a", 0, 0, 0], ["Bi", "2a", 0.2017, 0, 0.4103], ["Bi", "2a", 0.4974, 0, 0.5204], ["Bi", "2a", 0.6968, 0, 0.9108], ["Te", "2a", 0.0997, 0, 0.7068], ["Te", "2a", 0.2827, 0, 0.0997], ["Te", "2a", 0.5962, 0, 0.21], ["Te", "2a", 0.7838, 0, 0.6107], ["Te", "2a", 0.9161, 0, 0.3146], ["S", "2a", 0.4359, 0, 0.8204]], "relaxed_in": "r²SCAN+rVV10", "starting_structure": "a calculated one, made by putting other elements into a structure from the Materials Project or the Crystallography Open Database and relaxing it with the learned potential PET-OMat"}, "values": {"infrared_active_lines": 27, "strongest_line_cm-1": 64, "its_intensity_km_per_mol": 1149, "total_intensity_km_per_mol": 6226, "highest_polar_longitudinal_frequency_cm-1": 218, "lines": [{"frequency_cm-1": 32, "symmetry": "A′ (⊥ b)", "relative_intensity": 0, "raman_active": true, "kinetic_energy": "Bi 80%, Te 20%"}, {"frequency_cm-1": 34, "symmetry": "A″ (∥ b)", "relative_intensity": 18, "raman_active": true, "kinetic_energy": "Bi 87%"}, {"frequency_cm-1": 39, "symmetry": "A″ (∥ b)", "relative_intensity": 0, "raman_active": true, "kinetic_energy": "Bi 73%, Te 27%"}, {"frequency_cm-1": 39, "symmetry": "A′ (⊥ b)", "relative_intensity": 0, "raman_active": true, "kinetic_energy": "Bi 78%, Te 21%"}, {"frequency_cm-1": 51, "symmetry": "A″ (∥ b)", "relative_intensity": 23, "raman_active": true, "kinetic_energy": "Bi 69%, Te 31%"}, {"frequency_cm-1": 55, "symmetry": "A′ (⊥ b)", "relative_intensity": 0, "raman_active": true, "kinetic_energy": "Bi 83%, Te 16%"}, {"frequency_cm-1": 59, "symmetry": "A′ (⊥ b)", "relative_intensity": 4, "raman_active": true, "kinetic_energy": "Bi 59%, Te 40%"}, {"frequency_cm-1": 64, "symmetry": "A″ (∥ b)", "relative_intensity": 96, "raman_active": true, "kinetic_energy": "Te 63%, Bi 31%"}, {"frequency_cm-1": 64, "symmetry": "A′ (⊥ b)", "relative_intensity": 100, "raman_active": true, "kinetic_energy": "Bi 49%, Te 47%"}, {"frequency_cm-1": 64, "symmetry": "A′ (⊥ b)", "relative_intensity": 44, "raman_active": true, "kinetic_energy": "Bi 51%, Te 48%"}, {"frequency_cm-1": 78, "symmetry": "A″ (∥ b)", "relative_intensity": 43, "raman_active": true, "kinetic_energy": "Te 66%, Bi 33%"}, {"frequency_cm-1": 78, "symmetry": "A′ (⊥ b)", "relative_intensity": 21, "raman_active": true, "kinetic_energy": "Bi 50%, Te 46%"}, {"frequency_cm-1": 87, "symmetry": "A′ (⊥ b)", "relative_intensity": 0, "raman_active": true, "kinetic_energy": "Te 87%"}, {"frequency_cm-1": 100, "symmetry": "A′ (⊥ b)", "relative_intensity": 2, "raman_active": true, "kinetic_energy": "Te 88%"}, {"frequency_cm-1": 103, "symmetry": "A″ (∥ b)", "relative_intensity": 0, "raman_active": true, "kinetic_energy": "Te 87%"}, {"frequency_cm-1": 103, "symmetry": "A′ (⊥ b)", "relative_intensity": 1, "raman_active": true, "kinetic_energy": "Te 80%, Bi 20%"}, {"frequency_cm-1": 104, "symmetry": "A″ (∥ b)", "relative_intensity": 4, "raman_active": true, "kinetic_energy": "Te 88%"}, {"frequency_cm-1": 109, "symmetry": "A′ (⊥ b)", "relative_intensity": 3, "raman_active": true, "kinetic_energy": "Te 75%, Bi 24%"}, {"frequency_cm-1": 111, "symmetry": "A″ (∥ b)", "relative_intensity": 2, "raman_active": true, "kinetic_energy": "Te 74%, Bi 25%"}, {"frequency_cm-1": 111, "symmetry": "A′ (⊥ b)", "relative_intensity": 0, "raman_active": true, "kinetic_energy": "Te 88%"}, {"frequency_cm-1": 114, "symmetry": "A′ (⊥ b)", "relative_intensity": 20, "raman_active": true, "kinetic_energy": "Te 88%"}, {"frequency_cm-1": 126, "symmetry": "A′ (⊥ b)", "relative_intensity": 7, "raman_active": true, "kinetic_energy": "Te 59%, Bi 40%"}, {"frequency_cm-1": 136, "symmetry": "A′ (⊥ b)", "relative_intensity": 5, "raman_active": true, "kinetic_energy": "Te 50%, Bi 50%"}, {"frequency_cm-1": 147, "symmetry": "A′ (⊥ b)", "relative_intensity": 6, "raman_active": true, "kinetic_energy": "Te 55%, Bi 44%"}, {"frequency_cm-1": 161, "symmetry": "A″ (∥ b)", "relative_intensity": 61, "raman_active": true, "kinetic_energy": "S 88%", "motion": "stretches Bi–S"}, {"frequency_cm-1": 193, "symmetry": "A′ (⊥ b)", "relative_intensity": 49, "raman_active": true, "kinetic_energy": "S 91%", "motion": "stretches Bi–S"}, {"frequency_cm-1": 208, "symmetry": "A′ (⊥ b)", "relative_intensity": 28, "raman_active": true, "kinetic_energy": "S 87%", "motion": "stretches Bi–S"}]}, "ground_state": {"method": "r²SCAN+rVV10", "program": "dft", "energy_above_hull_meV_per_atom": 28, "magnetic_order": "none"}, "notes_on_the_results": {"notes": ["The second strongest line, at 64 cm⁻¹, is 96% as strong as the strongest, so a small error could make them change places.", "The Born charges, as means over directions and each element's atoms, are 5.83 for Bi, −3.79 for Te and −4.38 for S. A line's dipole needn't follow from the mean Born charges, since their principal values run from 2.46 to 8.26 for Bi, from −5.78 to −0.53 for Te and from −5.86 to −1.50 for S.", "Spin–orbit coupling closes the gap in r²SCAN+rVV10, so these values, which leave it out, may be far off."]}, "run_times": {"this_property": ["r²SCAN+rVV10 finite-difference Γ-point phonons with their ground state (10 atoms, 135 k-points): 5.3 min on 16 vCPUs (AMD EPYC).", "r²SCAN DFPT permittivity and Born charges with their ground state (10 atoms, 135 k-points, further k-points of its own for the field's response): 10 min on 4 vCPUs (Intel Xeon 6975P-C).", "Together these used 2.1 vCPU-hours."]}}